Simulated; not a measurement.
{"formula": "HfZrO4", "space_group": "P-4m2", "property": "barrier to an ion's migration", "of": {"ion": "O", "charge": -2, "mechanism": "vacancy", "path": "the easiest"}, "method": {"name": "HSE06 in a supercell, on paths from nudged elastic bands in the learned potential PET-MAD", "program": "The DFT code, with UPET 0.3.1 and ASE 3.30 for the paths", "known_error": "In our tests on 21 barriers of charged defects in insulators, nearly all of them vacancies, HSE06 missed the measured one by 0.16 eV on average and was too low in 17, where r²SCAN missed by 0.13 eV."}, "notes": ["The barrier is the least energy, above the lowest form of one isolated vacancy, at which the hops that were found join into an endless path. The energy to make the vacancy, its binding to other defects, and zero-point motion are left out.", "The supercell has 48 atoms and repeats every 8.9 Å, with the crystal's lattice held. The vacancy is made by removing O²⁻, against a uniform background charge, so no polaron goes with it. The lattice is r²SCAN's, and HSE06's own could give another barrier. The potential has no notion of charge, so its own energies may be those of another charge.", "The potential's own figures come from structures that the learned potential PET-MAD relaxed and DFT didn't. The potential was trained on r²SCAN, and has no notion of charge.", "HSE06 samples the supercell's whole zone with one special k-point.", "An element's sites are numbered in the order in which the structure lists them.", "The search follows a limited number of forms and hops, and can miss a lower path.", "Fixed settings of the search for hops, unless a run says otherwise: BFGS relaxes the defect's forms to 0.015 eV/Å or for 150 steps, whichever comes first. Each hop is first relaxed halfway along, in up to 5 of the roomiest ways past the atoms in between. Only hops that may bear on a barrier, and a few more, get a band, by one of those ways. Another way gets one only if its middle lies below that band's top, so a lower way can be missed. A band starts with 5 to 9 images between its ends, and has springs of 1 eV/Å² and the improved tangent. FIRE moves it to 0.3 eV/Å or for 25 steps, and then, with its top image climbing and looser limits for the others, to 0.04 eV/Å or for 80 steps. A band that passes a resting place is split there. A top image that hasn't settled is then moved on its own, by BFGS. A hop is given up if its ends relax to other places, if over 0.12 eV/Å is left on its top image, or if an atom jumps over 2.2 Å between images. In a larger cell BFGS relaxes each form and saddle to 0.01 eV/Å or for 110 steps, with a saddle kept from moving along its unstable mode, or along its band if none is found. It counts as lost there if its fastest atom's distance to one of its 4 nearest neighbours changes by over 0.3 Å. Any band still running 120 minutes into the search is stopped, and so is any relaxation at 180 minutes.", "Fixed settings of the denser bands in PET-MAD: up to 12 hops that still have no saddle, and may decide the easiest path or the barrier that was asked for, get such bands from two starts, and keep the lower. Those have 7 to 35 images between their ends, whatever number the run has set, and springs of 5 eV/Å². FIRE moves them whole for up to 250 steps, and only then do their top images climb, by BFGS. They are given up 220 minutes into the search, and in this potential the search's other two limits on time are 180 minutes longer than usual.", "Fixed settings of DFT's correction of a hop: it takes up to 10 quasi-Newton steps, which start from the potential's force constants and move no atom over 0.2 Å. They end once the next is predicted to change the energy by under 0.02 eV, or 0.06 after the last that is allowed, and that change is added. A saddle whose first forces reach 0.15 eV/Å (rms) is also tested by a step off it, if any step is left. HSE06 takes its own such steps after the semilocal functional's, from that one's geometry and force constants wherever it has settled the cell.", "The values leave out spin–orbit coupling.", "The remaining notes are on the crystal's structure and ground state.", "The gap in r²SCAN is typically 20 to 30% too narrow, by our tests."], "values": {"barrier_eV": 0.19, "path_crosses_the_crystal": "in the ab plane", "hops_calculated_in_DFT": [{"between": "O2 and O1", "length_Å": 2.6, "saddle_above_the_lowest_form_eV": 0.19}], "energy_above_the_lowest_form_eV": {"O2": 0.0, "O1": 0.01}, "neighbours_of_the_moving_ion": {"at_the_limiting_saddle": "1 Zr at 1.97 Å and 1 Hf at 1.99 Å", "nearest_other_atom_there": "O at 2.71 Å", "nearest_Zr_there_had_they_not_moved": "1.82 Å", "nearest_Zr_when_it_is_on_its_lattice_site": "2 at 2.40 Å"}, "by_the_learned_potential_alone": {"barrier_without_size_correction_eV": 0.45, "energies_along_the_limiting_hop_without_size_correction_eV": [0.01, 0.12, 0.33, 0.45, 0.36, 0.14, 0.0], "limiting_hop_bows_by_Å": 0.2}}, "structure": {"cell": {"a": 3.589, "c": 5.215}, "sites": [["Hf", "1a", 0, 0, 0], ["Zr", "1c", 0.5, 0.5, 0.5], ["O", "2g", 0, 0.5, 0.1951], ["O", "2g", 0, 0.5, 0.6979]], "relaxed_in": "r²SCAN", "starting_structure": "an ordered model of a disordered alloy, made by putting other elements into a structure from the Materials Project or the Crystallography Open Database and relaxing it with the learned potential PET-OMat"}, "ground_state": {"method": "r²SCAN", "program": "dft", "energy_above_hull_meV_per_atom": 38, "magnetic_order": "none"}, "notes_on_the_results": {"notes": ["As the potential relaxes it in this supercell, without DFT, the vacancy is lowest at O1. It is 0.01 eV higher at O2.", "The barrier isn't corrected for the strain between the defect and its periodic copies, which is often worth 0.1 eV. The potential's correction, from a cell of 288 atoms (14.6 Å), wasn't applied, since the potential misses HSE06's energy for a form or saddle here by over 0.2 eV. The potential's own barrier is about the same in both cells, at 0.45 and 0.42 eV. By a sum over point charges, the charge's interaction with its copies makes the barrier too high by about 0.7 eV divided by the static permittivity, which wasn't calculated.", "For comparison, r²SCAN by the DFT code puts the limiting saddle 0.41 eV above the same form of the vacancy, in the same supercell, where HSE06 has 0.19.", "On the vacancy as r²SCAN had relaxed it, HSE06 found forces of 0.10 eV/Å (rms), for which the change from relaxing, under 0.02 eV, was only estimated. On the saddle as r²SCAN had relaxed it, HSE06 found forces of 0.12 eV/Å (rms), and took 6 steps, which moved atoms by up to 0.45 Å.", "Of 9 candidate hops, the potential has a finished band for 8. With no correction for the cell's size, it has the limiting hop's top at 0.45 eV. The lowest hops that this calculation left to the potential are one from O2 to O1, of 2.59 Å along c, with its top at 0.60 eV; one from O2 to O1, of 2.62 Å along c, at 0.68 eV; one from O1 to O1, of 3.59 Å along a, at 1.03 eV. Those with no finished band include one from O2 to O2, of 3.59 Å along a, whose roughly relaxed middle lies at 1.13 eV.", "HSE06's barrier was sought only for the easiest path. In the semilocal functional, the easiest path takes 0.40 eV, and joining hops into one network in all three directions takes 0.80 eV without a size correction, by a calculation that rests partly on structures which only the potential relaxed.", "In the supercell the potential has 0.45 eV for the saddle that limits its own easiest path, and on the same structures, with no atom moved, a second potential, PET-OMat, has 0.41 eV."]}, "run_times": {"this_property": ["HSE06 single point, 10 runs: from 7 s (6 atoms, 75 k-points) to 25 s (47 atoms, 1 k-point, charged cell) on 16 vCPUs (AMD EPYC), summing to 3.5 min.", "r²SCAN single point, 8 runs: from 5 s (6 atoms, 75 k-points) to 13 s (47 atoms, 1 k-point, charged cell) on 4 vCPUs (AMD EPYC), summing to 84 s.", "The learned potential PET-MAD, relaxations and nudged elastic bands for a vacancy's hops, then single points of the smaller cell in PET-OMat (47 atoms, at least 8 paths, minima and saddles relaxed again with 287 atoms): 13 min on 16 vCPUs (Intel Xeon).", "The learned potential PET-MAD, finite-difference Hessian to precondition DFT's steps, 3 runs (47 atoms): 38 to 43 s each on 4 vCPUs (Intel Xeon), summing to 2.0 min.", "Together these used 4.7 vCPU-hours."]}}